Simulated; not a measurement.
{"step": "cyclo[C(CH2CH2)CHCHCHCHCH]* + O* → cyclo[C(CHCH2)CHCHCHCHCH]* + OH*", "face": "Ru(10-15)", "about": "Part of a network of reactions for the thermal atomic layer deposition of Ru on itself. The slab was cut from the crystal at rev-vdW-DF2's lattice (a = 2.711, c = 4.276 Å), and is 7.2 Å thick, with its lowest 50% of atoms held. It has narrow (0001) terraces, between steps of both close-packed sorts. In rev-vdW-DF2's tests of this slab with Cl, CO and an adatom, a finer k-mesh than the energies' moved an energy of adsorption by up to 0.01 eV (0.6%), a wider cell (where the site was the same) by 0.01 eV (0.6%), and more held layers by 0.13 eV (7.0%), where the percentages are of those energies' mean size.", "method": "Plane-wave PAW DFT in our DFT code. rev-vdW-DF2 made the structures and vibrations, from starts that learned potentials proposed, and r²SCAN+rVV10, optB88-vdW and RPBE are single points on those structures. optB88-vdW is close kin to rev-vdW-DF2, so their agreement shows little, and RPBE has no dispersion, so it binds large fragments too weakly. A star marks what is adsorbed. Each fragment is alone in its cell on a clean face, where a film that grows is crowded and rough. Energies are electronic, with no zero-point energy unless they say so. The slab is Ru80, with its lowest 40 atoms held, in a cell of 1.35 nm² by 25 Å, with a dipole correction. Its k-mesh is 2×2 shifted for structures and 3×3 for energies, which are extrapolated from a Gaussian smearing of 0.2 eV. Each energy had a search for lower electronic states. rev-vdW-DF2's also tested for a magnet, and the other methods have spin only where it found one. Wavenumbers are with the slab held still, so by the reduced mass the stretch of a bond to one of its atoms is too low, by up to about half where that atom is much the lighter. Reactants and products are each at their lowest found, and apart, from runs that aren't among those timed here. Atoms count as bonded within 1.22 times the sum of their covalent radii plus 0.1 Å, and hollows of different stacking aren't told apart.", "search": "The learned potential PET-MAD began 18 scans and 40 guesses with the bonds half made, and refined the lowest, which it also tried at 24 other places. Another learned potential climbed from 32 copies of the lowest tops. DFT tried 4 of the lowest paths, and a lower one may exist. Moves between sites and conformers are taken to be faster than the step. One calculator jumped between all these structures, which is the likely cause of any warning on its trajectory's energy.", "known_errors": ["Against 15 barriers of small molecules on Ru, Rh, Ir and NiAl, derived from measurements (three are those of functionals that match molecular beams, one of them RPBE), the mean absolute error was 0.41 eV (46% of the mean size) in rev-vdW-DF2, 0.50 (55%) in r²SCAN+rVV10, 0.35 (39%) in optB88-vdW and 0.16 (18%) in RPBE. On average rev-vdW-DF2 put the 7 from the gas 0.56 eV (77%) too low, the 5 splittings on the surface 0.29 eV (31%) too low and the 3 recombinations 0.28 eV (22%) too high. In rev-vdW-DF2, 29 differences between them of over 0.2 eV (0.87 on average) were 58% off, and 86% had the right sign. So rev-vdW-DF2 missed our pass mark (0.2 eV and 25%, with differences under 50% off and 85% right in sign). RPBE met it. Trends between faces are barely tested. No measured case had a halogen, a precursor or a large ligand, or was on Mo or a silicide.", "A random 162 steps were searched again on PET-MAD alone, about three times as hard and from another seed. In rev-vdW-DF2 its top was over 0.1 eV lower (about 14% of a typical barrier) in 24, and that much higher in 11. Only 10 of the lower ones were converged saddles that lead to the products, and those were at most 0.5 eV lower.", "As a test of the program alone, VASP made r²SCAN+rVV10 single points on the same structures for 1099 steps of smaller fragments without spin. Its barriers differed from our DFT code's by a mean 0.004 eV (0.6% of their mean size), and by at most 0.03."], "outcome": "The top is a saddle that was converged on DFT's forces, with a negative curvature along its mode. DFT relaxations from its two sides gave the structures before and after it. Those could stop at 0.05 eV/Å, so either may be a shelf and no true minimum.", "top_above_the_reactants_eV": {"rev-vdW-DF2": 1.52, "r²SCAN+rVV10": 1.55, "optB88-vdW": 1.69, "RPBE": 2.13, "range": "0.61 eV, 35% of their mean size (0.17 eV without RPBE)"}, "reaction_energy_eV": {"rev-vdW-DF2": -0.35, "r²SCAN+rVV10": -0.39, "optB88-vdW": -0.28, "RPBE": -0.19, "range": "0.20 eV, 66% of their mean size (0.11 eV without RPBE)", "signs": "agree"}, "rates": {"about": "By transition-state theory, at kT/h over the highest in free energy of the top and the two sides, with no tunnelling, diffusion or count of equivalent paths. Where two fragments meet, a constant is per site, and is to be multiplied by both coverages. The adsorbate's atoms vibrate harmonically on a rigid slab, with imaginary modes and those under 50 cm⁻¹ raised to that, which understates the entropy of what is loosely bound.", "°C": [200, 300, 400], "forward": {"rev-vdW-DF2_zero_point_change_to_the_top_eV": -0.23, "rev-vdW-DF2_prefactor_over_the_top_at_300_°C_per_s": "2.8e+12", "log10_rate_constant_per_s": {"rev-vdW-DF2": [-1.3, 1.2, 2.9], "r²SCAN+rVV10": [-1.6, 0.9, 2.7], "optB88-vdW": [-3.1, -0.3, 1.6], "RPBE": [-7.8, -4.2, -1.7], "range": [6.5, 5.4, 4.6], "range_without_RPBE": [1.8, 1.5, 1.3]}}, "backward": {"rev-vdW-DF2_zero_point_change_to_the_top_eV": -0.21, "rev-vdW-DF2_prefactor_over_the_top_at_300_°C_per_s": "1.1e+12", "log10_rate_constant_per_s": {"rev-vdW-DF2": [-5.7, -2.6, -0.4], "r²SCAN+rVV10": [-6.5, -3.2, -0.9], "optB88-vdW": [-6.7, -3.4, -1.1], "RPBE": [-10.6, -6.6, -3.8], "range": [4.9, 4.0, 3.4], "range_without_RPBE": [1.0, 0.8, 0.7]}}}, "in_rev-vdW-DF2": {"apart": {"cyclo[C(CH2CH2)CHCHCHCHCH]*": "C to 1 Ru (×7)", "O*": "O to 2 Ru", "cyclo[C(CHCH2)CHCHCHCHCH]*": "C to 1 Ru (×8)", "OH*": "O to 2 Ru"}, "along_the_path": {"before": {"eV_against_the_top_on_the_structures_mesh": -1.07, "parting_C4–H5_Å": 1.1, "forming_H5–O18_Å": 3.19, "bonded": "C to 1 Ru (×4); C to 2 Ru (×2); O to 2 Ru"}, "top": {"eV_against_the_top_on_the_structures_mesh": 0.0, "parting_C4–H5_Å": 1.39, "forming_H5–O18_Å": 1.39, "bonded": "C to 2 Ru; C to 1 Ru (×6); O to 2 Ru"}, "after": {"eV_against_the_top_on_the_structures_mesh": -1.72, "parting_C4–H5_Å": 4.65, "forming_H5–O18_Å": 0.97, "bonded": "C to 2 Ru; C to 1 Ru (×6); O to 2 Ru"}}, "at_the_top": {"bonds_to_the_slab_Å": {"C1–Ru(s)": [2.14, 2.47], "C4–Ru(s)": [2.37], "C8–Ru(s)": [2.2], "C10–Ru(s)": [2.42], "C12–Ru(s)": [2.14], "C14–Ru(s)": [2.5], "C16–Ru(s)": [2.19], "O18–Ru(s)": [1.93, 2.08]}, "own_bonds_Å": {"C1–C4": 1.5, "C4–H5": 1.39, "C4–C7": 1.51, "C7–C8": 1.45, "C8–C10": 1.46, "C10–C12": 1.43, "C12–C14": 1.44, "C7–C16": 1.44, "C14–C16": 1.46}, "bader_charge_e": -1.34, "bader_charges_e": {"C1": -0.25, "C4": -0.18, "C7": -0.04, "C8": -0.12, "C10": -0.13, "C12": -0.12, "C14": -0.14, "C16": -0.11, "O18": -0.91}, "work_function_eV": {"clean": 4.87, "with_it": 4.16}, "d_band_centre_of_the_bonded_atoms_when_clean_eV": -1.41, "largest_move_of_a_slab_atom_Å": 0.14, "wavenumbers_cm-1": "1420i 86 111 124 209 240 264 274 286 336 391 416 432 450 508 525 539 588 592 619 697 734 752 767 802 817 843 896 949 958 968 1005 1052 1085 1089 1119 1140 1222 1256 1300 1316 1345 1355 1361 1394 1405 2739 2888 2915 2945 3013 3058 3061 3064", "structure_Å": "C1 0.00 0.00 1.59; H2 0.66 0.05 2.46; H3 -0.41 -1.04 1.48; C4 -1.04 1.08 1.55; H5 -0.88 2.27 0.85; H6 -0.93 1.71 2.46; C7 -2.51 0.82 1.34; C8 -3.40 1.95 1.42; H9 -2.96 2.92 1.68; C10 -4.80 1.75 1.79; H11 -5.32 2.61 2.24; C12 -5.30 0.44 2.07; H13 -6.19 0.30 2.68; C14 -4.47 -0.69 1.73; H15 -4.74 -1.67 2.17; C16 -3.06 -0.51 1.41; H17 -2.39 -1.34 1.66; O18 -1.19 3.60 0.60; Ru(s) 0.71 1.19 -0.04; Ru(s) 1.07 -1.44 -0.12; Ru(s) -3.85 2.10 -0.73; Ru(s) -5.92 0.52 0.02; Ru(s) -5.50 -2.20 0.03; Ru(s) -3.51 -0.61 -0.73; Ru(s) -1.80 3.70 -1.39; Ru(s) 0.53 3.96 -0.18"}}, "run_times": ["a search for a fragment's poses with the learned potential PET-MAD (97 atoms): 877 s on 16 vCPUs (AMD EPYC).", "a search for a step's saddles with the learned potential PET-MAD (98 atoms): 1,957 s on 16 vCPUs (AMD EPYC).", "rev-vdW-DF2 search for a saddle and its ends in our DFT code, with the learned potential PET-MAD choosing the steps, 2 runs (98 atoms): 1,048 to 2,922 s each on 16 vCPUs (AMD EPYC).", "rev-vdW-DF2 relaxation of a slab in our DFT code (80 atoms): 45 s on 16 vCPUs (AMD EPYC).", "rev-vdW-DF2 single point on a slab in our DFT code, with a search for lower electronic states, 3 runs (80 to 98 atoms): 31 to 407 s each on 16 vCPUs (AMD EPYC).", "r²SCAN+rVV10 single point on a slab in our DFT code, with a search for lower electronic states, 2 runs (80 to 98 atoms): 170 to 256 s each on 16 vCPUs (AMD EPYC).", "optB88-vdW single point on a slab in our DFT code, with a search for lower electronic states, 2 runs (80 to 98 atoms): 45 to 107 s each on 16 vCPUs (AMD EPYC).", "RPBE single point on a slab in our DFT code, with a search for lower electronic states, 2 runs (80 to 98 atoms): 39 to 83 s each on 16 vCPUs (AMD EPYC).", "searches for saddles and their ends with a learned potential, and not DFT (98 atoms): 22 s on one shared H100.", "rev-vdW-DF2 force constants of an adsorbate by finite differences in our DFT code, 3 runs (98 atoms): 1,025 to 1,794 s each on 16 vCPUs (AMD EPYC, Intel Xeon)."]}